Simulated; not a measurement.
{"formula": "Nb3WSe2S6", "space_group": "Imm2", "property": "electric field gradients and quadrupole couplings", "method": {"name": "r²SCAN+rVV10", "program": "dft", "known_error": "In our tests on 74 crystals, none a known magnet or with a U, 83 quadrupole couplings lay typically 10% from the measured ones, but small ones can be far off, and in four salts with nearly degenerate d orbitals Fe's Mössbauer splittings were mostly 1.6 to 3 times too large."}, "notes": ["The gradients are for atoms at rest. Vzz is the tensor's principal value of largest size. A coupling is the size of eQVzz/h, for the isotope's tabulated quadrupole moment Q (Stone, IAEA, INDC(NDS)-0833, 2021). A site's number counts its element's sites in the structure's order.", "Spin–orbit coupling is left out, which can move the gradients at and beside W. In our tests it moved some heavy elements' by next to nothing, and Bi's in Bi₂Se₃ by over half.", "We haven't compared a gradient at W with measurement, so the known error doesn't cover it.", "The gradients are those of the magnetic state, whose order, uneven filling of the orbitals or slight distortion can give a site a gradient or an asymmetry that the structure's symmetry forbids. Where it makes a site's atoms differ, the largest is given. An NQR line leaves out the hyperfine field of that order, which would split it.", "The remaining notes are on the crystal's structure and ground state.", "r²SCAN+rVV10 can give a metal moments that are too large, or that the real one lacks, and can choose the wrong order."], "caution": "Some of these results are doubtful; see the notes after them.", "structure": {"cell": {"a": 3.333, "b": 24.725, "c": 5.774}, "sites": [["Nb", "2a", 0, 0, 0], ["Nb", "4d", 0, 0.2498, -0.0036], ["W", "2b", 0, 0.5, 0.9914], ["Se", "4d", 0, 0.1798, 0.3302], ["S", "4d", 0, 0.0609, 0.656], ["S", "4d", 0, 0.3122, 0.3293], ["S", "4d", 0, 0.4378, 0.6675]], "relaxed_in": "r²SCAN+rVV10", "starting_structure": "a calculated one, made by putting other elements into a structure from the Materials Project or the Crystallography Open Database and relaxing it with the learned potential PET-OMat"}, "values": {"sites": {"Nb1": {"Vzz_1e21_V_per_m2": -5.21, "asymmetry": 0.14, "Vzz_axis": "along b", "isotope": "93Nb", "quadrupole_coupling_size_MHz": 40.3, "highest_NQR_line_MHz": 6.71}, "Nb2": {"Vzz_1e21_V_per_m2": -7.85, "asymmetry": 0.03, "Vzz_axis": "at 45° to its shortest bond (to S)", "isotope": "93Nb", "quadrupole_coupling_size_MHz": 60.8, "highest_NQR_line_MHz": 10.1}, "W": {"Vzz_1e21_V_per_m2": -16.3, "asymmetry": 0.22}, "Se": {"Vzz_1e21_V_per_m2": -4.45, "asymmetry": 0.55}, "S1": {"Vzz_1e21_V_per_m2": -5.57, "asymmetry": 0.51, "isotope": "33S", "quadrupole_coupling_size_MHz": 9.34, "highest_NQR_line_MHz": 4.87}, "S2": {"Vzz_1e21_V_per_m2": -2.89, "asymmetry": 0.28, "isotope": "33S", "quadrupole_coupling_size_MHz": 4.86, "highest_NQR_line_MHz": 2.46}, "S3": {"Vzz_1e21_V_per_m2": 3.66, "asymmetry": 0.99, "isotope": "33S", "quadrupole_coupling_size_MHz": 6.15, "highest_NQR_line_MHz": 3.54}}}, "ground_state": {"method": "r²SCAN+rVV10", "program": "dft", "energy_above_hull_meV_per_atom": 29, "magnetic_order": "ferromagnetic", "kind_of_order_is_decided_in_this_method": false}, "notes_on_the_results": {"notes": ["By Löwdin's projections, Nb1's d orbitals hold 4.07 electrons, and dxy + dx²−y² − (dxz + dyz)/2 − dz² is +0.08, with z along the axis of Vzz; Nb2's d orbitals hold 4.07 electrons, and dxy + dx²−y² − (dxz + dyz)/2 − dz² is +0.02, with z along the axis of Vzz. These counts move charge from anions to cations, so they compare only between sites with like neighbours, and to about 0.03 electron. A positive imbalance makes Vzz more positive, but uneven p orbitals, which aren't counted, often outweigh it.", "At W, Se, S1, S2 and S3, a coarser mesh of k-points may change the gradient by up to a quarter, or by 0.04 × 10²¹ V/m² where it is small.", "Where the asymmetry is near 1, Vzz's sign and axis say little.", "The remaining notes are on the crystal's structure and ground state.", "The magnetic order is undecided, since the lowest states are too close to rank with confidence."]}, "run_times": {"this_property": ["r²SCAN+rVV10 single point with electric field gradients, 2 runs (12 atoms, spin-polarised): 89 s (405 k-points) and 3.0 min (960 k-points) on 16 vCPUs (AMD EPYC).", "r²SCAN+rVV10 single point (12 atoms, 800 k-points, spin-polarised): 2.8 min on 16 vCPUs (AMD EPYC).", "Together these used 1.9 vCPU-hours."]}}